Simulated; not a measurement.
{"formula": "K3Mg2AsO6", "space_group": "C2/m", "property": "refractive index and optical absorption", "method": {"name": "r²SCAN by independent particles, moved to HSE06's gap, without excitons, local fields, phonons or spin–orbit coupling", "program": "dft", "known_error": "In our tests on 54 crystals with direct gaps over 1.2 eV, it missed the refractive index measured below the gap by 3% on average, while Abbe numbers were about a quarter too high, and absorption near the edge was often only half the measured."}, "notes": ["The remaining notes are on the crystal's structure and ground state.", "The gap in r²SCAN is typically 20 to 30% too narrow, by our tests."], "values": {"refractive_index_at_long_wavelengths": 1.75, "electronic_permittivity": 3.07, "refractive_index_at_589_nm": 1.77, "birefringence_at_long_wavelengths": 0.009, "birefringence_at_589_nm": 0.009, "abbe_number": 49, "onset_of_direct_absorption_at_1_per_μm_eV": 5.15, "onset_above_band_gap_eV": 0.28, "onset_of_direct_absorption_at_10_per_μm_eV": 5.69, "direct_absorption_at_589_nm_per_μm": 0, "efficiency_of_an_ideal_solar_cell_0.5_μm_thick_by_direct_absorption_percent": 0.0}, "structure": {"cell": {"a": 5.311, "b": 9.202, "c": 6.256, "beta": 106.4}, "sites": [["K", "2a", 0, 0, 0], ["K", "4g", 0, 0.3266, 0], ["As", "2d", 0, 0.5, 0.5], ["Mg", "4h", 0, 0.1664, 0.5], ["O", "4i", 0.2601, 0, 0.6733], ["O", "8j", 0.2065, 0.351, 0.6702]], "relaxed_in": "r²SCAN", "starting_structure": "a guess, made by putting other elements into a known structure and scaling its cell"}, "ground_state": {"method": "r²SCAN", "program": "dft", "energy_above_hull_meV_per_atom": 217, "magnetic_order": "none"}, "notes_on_the_results": {"notes": ["Every transition is moved up by 1.07 eV, which makes the least direct gap 5.12 eV, as in HSE06. The band gap in HSE06 is 4.88 eV, and without phonons nothing is absorbed between the two.", "The transition across r²SCAN's least direct gap, at Γ, is allowed: its Kane energy 2|p|²/m is 1.58 eV, as a mean over polarisations. Another strong transition lies only 0.14 eV higher, and isn't counted.", "Some polarisation reaches 1 per μm at 5.12 eV, and at 5.26 eV all of them do, a spread of 0.13 eV. The first polarisation lies perpendicular to the ab plane and the last along b, 90° apart.", "Up to 12 eV, the mean ε₂, smoothed by 0.1 eV, has peaks of 1.3 at 6.3 eV, 1.5 at 6.8 eV, 1.1 at 8.0 eV and 6.8 at 10.4 eV.", "The onsets share the error of HSE06's gap. In our tests on crystals other than halides to which it gave 4 to 6 eV, HSE06 missed 14 measured band gaps by 0.4 eV on average, nearly always too narrow, and 28 edges of absorption by as much, either way."]}, "run_times": {"this_property": ["HSE06 single point with band energies (12 atoms, 36 k-points, bands at 3 k-points): 9 s on 16 vCPUs (Intel Xeon).", "r²SCAN single point with independent-particle optics (12 atoms, 108 k-points, 83 bands, k·p interpolation between the k-points): 53 s on 4 vCPUs (Intel Xeon).", "r²SCAN single point with independent-particle optics (12 atoms, 108 k-points, 1 k-point for the optics, 21 empty bands): 20 s on 4 vCPUs (Intel Xeon).", "Together these used 7.3 vCPU-minutes."]}}